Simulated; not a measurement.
{"formula": "Rb2LaNb2O7", "space_group": "Cmcm", "property": "orbital make-up of the electronic states", "method": {"name": "r²SCAN, with Löwdin's projections of the states", "program": "our DFT code", "known_error": "In our tests on 61 crystals, our DFT code and VASP agreed within 0.05 eV on a centre and 1 point on a share nine times in ten, but another choice of orbitals often changes a share by 10 to 60% of itself, and typically moves a centre by 0.1 eV, or by 0.3 for an early metal's d and 0.7 for a metal's p."}, "notes": ["Our DFT code projects the states on free atoms' orbitals, made orthogonal by Löwdin's method, and our own script averages over energy, so counts and shares are approximate.", "A shell's centre is the mean energy of the middle 80% of its filled states, over all its element's atoms, and its marks are the means around their 10% and 90% points. Its count includes its share of the bonds, so a formally empty shell has one too.", "What a shell has below the lowest energy that is counted, as in the 2s bands of N, O and F, is left out, so its count can be short.", "Energies are from the Fermi level, and states are counted down to −12 eV, or −17 for Rb 4p. A shell may have gaps between its marks, so its centre is a mean and needn't be a level. Weight in a distant band can pull a mark far out, and the centre too.", "Densities of states are of both spins, and are converged to about 5%, except beside narrow peaks and in dips. Those at the Fermi level are averaged over about 0.1 eV, so beside a steep edge they take in its tail.", "The empty d shell of Rb isn't projected on, though those of Ca, Sr and Ba are. So the other atoms' figures take in part of that weight, and can read up to about a fifth higher than they would beside one of those three.", "The rest of the states lies in shells that aren't named, such as most elements' outer s, or in no orbital, as between the atoms. Most metals' empty p shells aren't projected on, so their neighbours' counts and shares take in part of that weight.", "The d shell of La is wide enough to take in part of the neighbours' states, so its weight in the filled states and at the Fermi level can be too high.", "The f shell of La is empty in the free atom, so its count is mixed in from other states, and its weight in the filled states and at the Fermi level depends much on the projection.", "These states are calculated without spin–orbit coupling, which would split Rb 4p."], "structure": {"cell": {"a": 22.422, "b": 5.706, "c": 5.691}, "sites": [["Rb", "8g", 0.1919, 0.2347, 0.25], ["La", "4c", 0, 0.2392, 0.25], ["Nb", "8g", 0.0935, 0.7487, 0.25], ["O", "4c", 0, 0.802, 0.25], ["O", "8e", 0.0878, 0, 0], ["O", "8e", 0.4271, 0, 0], ["O", "8g", 0.1754, 0.7242, 0.25]], "relaxed_in": "r²SCAN", "starting_structure": "a calculated one from the Materials Project"}, "values": {"filled_shells": {"Rb 4p": {"electrons_per_atom": 5.9, "centre_eV": -13.07, "lower_mark_eV": -13.4, "upper_mark_eV": -12.8}, "La 5d": {"electrons_per_atom": 1.1, "centre_eV": -6.31, "lower_mark_eV": -7.9, "upper_mark_eV": -4.5}, "La 4f": {"electrons_per_atom": 0.2, "centre_eV": -4.85, "lower_mark_eV": -7.2, "upper_mark_eV": -0.9}, "Nb 4d": {"electrons_per_atom": 2.7, "centre_eV": -6.42, "lower_mark_eV": -8.1, "upper_mark_eV": -1.3}, "O 2p": {"electrons_per_atom": 4.9, "centre_eV": -5.74, "lower_mark_eV": -7.8, "upper_mark_eV": -4.3}}, "states_at_the_fermi_level_per_eV_per_atom": 0.1, "mean_states_per_eV_per_atom_in_ranges_from_the_fermi_level": {"−1.5 to 0 eV": 0.056, "−0.3 to 0 eV": 0.091, "0 to 0.3 eV": 0.13, "0 to 1.5 eV": 0.78}, "shares_at_the_fermi_level_percent": {"Nb 4d": 74, "O 2p": 15, "La 4f": 6, "La 5d": 3, "the rest": 2}, "states_at_the_fermi_level_per_eV_per_atom_of_its_element": {"La 5d": 0.04, "La 4f": 0.066, "Nb 4d": 0.44, "O 2p": 0.025}}, "ground_state": {"method": "r²SCAN", "program": "our DFT code", "energy_above_hull_meV_per_atom": 0, "magnetic_order": "none"}, "notes_on_the_results": {"notes": ["Within 1.5 eV of the Fermi level the density of states, per eV and atom and averaged over about 0.1 eV, is highest (2.40) at the upper end of that range. Unaveraged, it is under 0.002, as in a gap or a very light band, from about −3.85 to −1.25 eV.", "The remaining notes are on the crystal's structure and ground state.", "The ground state's Fermi level lies about 1.3 eV above a gap of about 2.6 eV, with 2 electrons between them for every 24 atoms."]}, "run_times": {"this_property": ["Our DFT code, r²SCAN single point with density of states (24 atoms, 294 k-points, 12×12×12 k-mesh for the density of states): 1.7 min on 16 vCPUs (AMD EPYC)."]}}